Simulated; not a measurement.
{"formula": "LaZrFe2Ge2C", "space_group": "Cm", "property": "electric field gradients and quadrupole couplings", "method": {"name": "r²SCAN", "program": "dft", "known_error": "In our tests on 74 crystals, none a known magnet or with a U, 83 quadrupole couplings lay typically 10% from the measured ones, but small ones can be far off, and in four salts with nearly degenerate d orbitals Fe's Mössbauer splittings were mostly 1.6 to 3 times too large."}, "notes": ["The gradients are for atoms at rest. Vzz is the tensor's principal value of largest size. A coupling is the size of eQVzz/h, for the isotope's tabulated quadrupole moment Q (Stone, IAEA, INDC(NDS)-0833, 2021). A site's number counts its element's sites in the structure's order.", "The gradients are those of the magnetic state, whose order, uneven filling of the orbitals or slight distortion can give a site a gradient or an asymmetry that the structure's symmetry forbids. Where it makes a site's atoms differ, the largest is given. An NQR line leaves out the hyperfine field of that order, which would split it.", "The remaining notes are on the crystal's structure and ground state.", "r²SCAN puts the magnetic metals Cr, Fe and Co too low in energy beside many of their compounds, so one that has been made can seem unstable, most of all where that element is among its competing phases.", "r²SCAN can give a metal moments that are too large, or that the real one lacks, and can choose the wrong order."], "values": {"sites": {"La": {"Vzz_1e21_V_per_m2": 1.11, "asymmetry": 0.28, "Vzz_axis": "at 75° to its shortest bond (to C)", "isotope": "139La", "quadrupole_coupling_size_MHz": 5.51, "highest_NQR_line_MHz": 1.17}, "Zr": {"Vzz_1e21_V_per_m2": -4.45, "asymmetry": 0.71, "isotope": "91Zr", "quadrupole_coupling_size_MHz": 18.9, "highest_NQR_line_MHz": 5.25}, "Fe1": {"Vzz_1e21_V_per_m2": -4.81, "asymmetry": 0.48}, "Fe2": {"Vzz_1e21_V_per_m2": -2.77, "asymmetry": 0.53}, "Ge1": {"Vzz_1e21_V_per_m2": 9.27, "asymmetry": 0.06, "isotope": "73Ge", "quadrupole_coupling_size_MHz": 43.9, "highest_NQR_line_MHz": 7.32}, "Ge2": {"Vzz_1e21_V_per_m2": 8.46, "asymmetry": 0.27, "isotope": "73Ge", "quadrupole_coupling_size_MHz": 40.1, "highest_NQR_line_MHz": 6.64}, "C": {"Vzz_1e21_V_per_m2": -1.15, "asymmetry": 0.75}}}, "structure": {"cell": {"a": 10.748, "b": 3.809, "c": 7.064, "beta": 125.67}, "sites": [["La", "2a", 0, 0, 0], ["Zr", "2a", 0.123, 0, 0.5691], ["Fe", "2a", 0.367, 0, 0.2183], ["Fe", "2a", 0.7679, 0, 0.369], ["Ge", "2a", 0.412, 0, 0.6058], ["Ge", "2a", 0.7073, 0, 0.9539], ["C", "2a", 0.5762, 0, 0.3311]], "relaxed_in": "r²SCAN", "starting_structure": "a calculated one from the Open Quantum Materials Database"}, "ground_state": {"method": "r²SCAN", "program": "dft", "energy_above_hull_meV_per_atom": 188, "magnetic_order": "antiferromagnetic"}, "notes_on_the_results": {"notes": ["At Zr, Fe1, Fe2, Ge1, Ge2 and C, a coarser mesh of k-points may change the gradient by up to a quarter, or by 0.04 × 10²¹ V/m² where it is small."]}, "run_times": {"this_property": ["r²SCAN single point with electric field gradients, 2 runs (14 atoms, spin-polarised): 2.7 min (432 k-points) and 3.2 min (960 k-points) on 16 vCPUs (Intel Xeon)."]}}